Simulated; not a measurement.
{"formula": "Dy", "space_group": "P6_3/mmc", "property": "sound speeds, the Debye temperature, and rough estimates of the thermal conductivity", "method": {"name": "Christoffel's equation for sound, starting from the crystal as relaxed in rVV10", "program": "VASP 6.6.1", "run_in": "rVV10", "by_quantity": ["Debye temperature, longitudinal speed of sound, transverse speed of sound: rVV10, from the elastic constants"], "in_general": "The elastic constants, from strained cells in the ground state's own method, give the speeds and the Debye temperature. Cahill's model gives the conductivity of a glass, and Slack's formula a rough one for the crystal, with no scattering calculated and the anharmonicity guessed from Poisson's ratio. In our test on 51 measured crystals, with r²SCAN's elastic constants, Slack's was typically off by a factor of 2.6, either way. The ground state's own program gives the stresses. Our own scripts fit the elastic constants to them, and apply the published formulas.", "caveats": ["Our PAW files hold the 4f electrons of Dy in the core, as those of a trivalent ion, so its 4f moments and levels are left out unless a method treats that shell by name."]}, "values": {"longitudinal_sound_speed_of_a_polycrystal_in_km/s": 3.0, "shear_sound_speed_of_a_polycrystal_in_km/s": 1.72, "Debye_mean_of_the_sound_speeds_in_km/s": 1.91, "highest_sound_speed_in_any_direction_in_km/s": 3.21, "lowest_sound_speed_in_any_direction_in_km/s": 1.71, "acoustic_impedance_of_a_polycrystal_in_MRayl": 25.4, "Debye_temperature_from_the_elastic_constants_in_K": 180, "least_lattice_thermal_conductivity_at_300_K_by_Cahill's_model_in_W/(m_K)": 0.35, "lattice_thermal_conductivity_at_300_K_by_Slack's_formula_in_W/(m_K)": null}, "structure": {"cell": {"a": 3.609, "c": 5.64}, "sites": [["Dy", "2c", "1/3", "2/3", 0.25]], "relaxed_in": "rVV10", "starting_structure": "a measured one from the Crystallography Open Database"}, "notes_on_the_results": {"notes": ["Sound, from the elastic constants by VASP's rVV10: in a polycrystal 3.00 km/s lengthwise and 1.72 in shear, from a bulk modulus of 42.7 GPa, a shear modulus of 25.2 GPa and a density of 8.48 g/cm³. Its acoustic impedance is 25.4 MRayl.", "The three waves' speeds in km/s are 2.92, 1.72 and 1.71 along a; 3.21, 1.71 and 1.71 along c. Over all directions they range from 1.71 to 3.21.", "Debye temperature: 180 K, from a mean speed of 1.91 km/s, which is over the single crystal's directions and weights the slowest waves most.", "Cahill's model gives 0.35 W/(m K) at 300 K for the conductivity that its lattice would have as a glass, which is roughly the least that it could have.", "In rVV10 it is a metal, whose electrons carry and scatter heat, so Slack's estimate is left out."]}, "run_times": {"this_calculation": ["The learned potential PET-OMat, finite-difference Hessian to precondition DFT's relaxation, 4 runs (2 atoms): 1 to 11 s each on 4 vCPUs (AMD EPYC), summing to 23 s.", "VASP, rVV10 relaxation in a fixed cell for the elastic constants, 4 runs (2 atoms, 7,935 k-points): from 55 s (1 step) to 7.5 min (3 steps) on 16 vCPUs (AMD EPYC), summing to 16 min.", "Together these used 4.3 vCPU-hours."]}}